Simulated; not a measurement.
{"material": "amorphous Hf₄₈Si₃₅Al₁₇ oxide", "nominal_atomic_percent": {"Al": 5.83, "Hf": 16.47, "O": 65.69, "Si": 12.01}, "how_its_cells_were_made": "The learned potential PET-MAD-S 1.6 cooled 6 melts of about 100 atoms (starting temperature 4000 to 4400 K) at 88 to 98 K/ps, with its pressure corrected to DFT's, to 45% of their starting temperature, and then to 300 K in a few ps. VASP, in r²SCAN+rVV10 without spin, then relaxed each glass's atoms and volume at 0 K. Springs kept the hot anions from pairing. So fast a quench leaves more disorder than a real glass has, and the composition may really crystallise or unmix.", "cell": "Number 1 of 6. One cell's values scatter about the glass's.", "atoms_in_the_cell": {"Al": 6, "Hf": 16, "O": 65, "Si": 12}, "structure": {"method": "A learned potential's quench, last relaxed in r²SCAN+rVV10 by our DFT code.", "cubic_cell_side_angstrom": 10.899, "positions_angstrom": {"Al": [[9.61, 3.12, 1.19], [9.81, 8.25, 10.17], [8.49, 1.28, 2.61], [6.57, 8.24, 5.73], [3.14, 3.15, 8.03], [6.1, 3.59, 9.1]], "Hf": [[6.14, 3.61, 1.08], [5.81, 6.94, 2.89], [0.5, 10.33, 2.22], [1.07, 6.38, 9.19], [9.29, 10.56, 4.97], [2.43, 9.15, 0.07], [6.39, 8.03, 8.8], [7.84, 6.29, 0.56], [10.69, 5.82, 1.93], [3.53, 1.27, 1.85], [4.8, 0.4, 9.47], [0.55, 2.24, 3.8], [4.35, 5.94, 7.13], [10.28, 0.67, 10.2], [2.81, 7.3, 3.83], [3.05, 4.55, 2.08]], "O": [[9.79, 6.99, 6.14], [4.31, 4.93, 0.42], [2.96, 4.04, 6.52], [5.29, 1.26, 5.31], [9.84, 7.14, 0.66], [8.04, 7.47, 9.83], [4.23, 5.67, 3.07], [6.57, 6.9, 4.63], [5.39, 7.73, 7.04], [2.27, 2.94, 0.84], [5.62, 2.26, 10.27], [9.9, 9.68, 6.58], [4.56, 2.97, 2.17], [9.61, 9.61, 2.96], [7.78, 8.36, 7.23], [3.15, 10.69, 4.98], [1.6, 8.51, 4.88], [0.63, 5.16, 5.46], [2.23, 3.7, 3.88], [6.23, 0.72, 8.11], [10.79, 5.32, 7.99], [5.15, 6.47, 9.2], [0.93, 2.61, 5.68], [1.87, 3.54, 9.13], [8.84, 1.17, 8.84], [7.35, 0.66, 3.78], [1.03, 10.71, 0.36], [7.1, 3.14, 5.12], [9.85, 1.11, 1.47], [8.99, 4.51, 6.23], [3.85, 0.08, 0.38], [6.91, 4.59, 10.32], [8.2, 8.83, 4.69], [10.22, 7.86, 8.48], [6.75, 5.19, 2.05], [1.71, 6.05, 2.53], [7.68, 7.78, 2.19], [5.84, 7.11, 0.63], [7.95, 0.94, 6.22], [1.04, 5.14, 0.06], [7.86, 2.59, 1.64], [4.61, 3.99, 8.35], [0.88, 8.15, 10.24], [9.58, 1.55, 4.0], [0.49, 10.81, 4.55], [1.72, 1.03, 2.7], [9.19, 4.8, 0.91], [9.43, 9.87, 10.54], [10.69, 2.79, 10.68], [3.45, 6.43, 5.46], [2.98, 10.05, 9.12], [10.72, 3.68, 2.53], [4.34, 8.26, 3.15], [7.32, 3.03, 7.77], [1.82, 8.94, 2.06], [4.65, 0.23, 3.02], [5.66, 9.57, 9.67], [1.63, 10.27, 6.92], [5.69, 9.65, 5.18], [6.36, 5.18, 6.81], [2.67, 6.38, 8.22], [9.85, 6.92, 3.35], [3.29, 1.35, 8.1], [0.79, 0.8, 8.84], [3.3, 7.35, 0.02]], "Si": [[7.65, 1.36, 7.83], [4.72, 10.76, 4.6], [1.74, 10.02, 5.35], [6.84, 1.55, 5.06], [7.43, 4.11, 6.4], [9.43, 8.22, 7.12], [1.26, 3.53, 10.59], [1.78, 4.0, 5.45], [10.28, 5.48, 6.48], [4.6, 6.43, 10.73], [2.1, 0.17, 8.21], [8.8, 8.16, 3.3]]}}, "density": {"method": "The volume that VASP's r²SCAN+rVV10 gave after the learned potential's quench.", "known_error": "It was 4% from the measured density (root mean square) in 45 oxide glasses and dense films.", "g_per_cm3": 5.64}, "thermal_conductivity": {"method": "Calculated by the harmonic theory of Allen and Feldman, in r²SCAN+rVV10 without spin, by our plane-wave PAW DFT code. That relaxed the cell's atoms again at its volume, to 0.003 eV/Å, and found its force constants by perturbation theory, at 500 eV and Γ. They were interpolated to 4×4×4 wavevectors, with the long-ranged forces of the Born charges. A mode's diffusivity sums its couplings to the others by the heat flux, and we gave that sum's delta function a Gaussian's standard deviation of 1.3 meV, which is four spacings of the lower half of the modes. The modes have Bose–Einstein statistics, and the structure is frozen at every temperature. Anharmonicity, the long free paths of sound waves, any electrons' heat and a film's interfaces are left out.", "known_error": "It usually reads low, and it failed its check on films. For about 55 bulk oxide glasses at room temperature, it gave a median 0.8 of the measured value, and 0.65 to 1.1 for eight in ten. About a quarter of those were measured as diffusivities, which we multiplied by our own heat capacities. For 19 oxide and nitride films the median was 0.8 too, but that range was 0.5 to 1.6, and it predicted the changes between one laboratory's films no better than assuming none. In–Zn and In–Ga–Zn oxides read 0.45 to 0.75, and no oxide of Hf or Zr could be checked. Other temperatures are nearly unchecked, and the cold values can be much lower still, as Si₃N₄'s was at 100 K.", "at_300_k_w_per_m_k": 0.652, "along_x_y_and_z_at_300_k_w_per_m_k": [0.717, 0.627, 0.614], "by_temperature_w_per_m_k": {"100 K": 0.33, "150 K": 0.45, "200 K": 0.538, "250 K": 0.603, "300 K": 0.652, "400 K": 0.719, "500 K": 0.759, "600 K": 0.785}}, "dielectric_response": {"method": "Perturbation theory in r²SCAN+rVV10 by our DFT code, on a shifted 2×2×2 mesh, with the ions' part from the harmonic modes at Γ. One soft mode can dominate that part in a cell.", "known_error": "These weren't themselves checked against measurements. In 356 oxide cells both constants were a median 2% above those of a method in VASP, whose static constant erred by about 25% against measured oxides. That one was 1.6 to 1.8 times too high for five of nine films with much La or Zr, and only 0.4 to 0.6 of the four highest measured constants, those of Nb₂O₅, SrTa₂O₆, LaLuO₃ and a bismuth borate.", "electronic_dielectric_constant": 3.18, "static_dielectric_constant": 9.72, "mean_born_charges_e": {"Al": 2.91, "Hf": 4.61, "O": -2.04, "Si": 3.45}}, "run_times": ["r²SCAN+rVV10 relaxation, perturbation theory with a field and Allen–Feldman sums in our DFT code (99 atoms): 723 s on 16 vCPUs (AMD EPYC)."]}